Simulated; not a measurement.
{"formula": "Sr4Ti5Si4O22", "space_group": "C2/m", "property": "Bader charges", "method": {"name": "r²SCAN, with Bader's analysis of the density", "program": "our DFT code", "known_error": "In our tests on over 100 crystals, our DFT code's and VASP's mean charges of an element differed by 0.01 e in the median, and by about 0.3 e at most, in perchlorates, where our DFT code's match a calculation with all the electrons."}, "notes": ["Sites are numbered by element in the order of the structure's list, and are given only where an element's atoms differ by 0.05 e or more.", "A Bader charge is not an oxidation state: in a salt it's usually smaller, and in an alloy it also counts how the atoms share the space.", "Our own script averages the atoms' charges, and gives any maximum of the density on a bond between two like atoms of a non-metal or metalloid to those atoms.", "The remaining notes are on the crystal's structure and ground state.", "The gap in r²SCAN is typically 20 to 30% too narrow, by our tests."], "values": {"mean_charges_e": {"Sr": 1.67, "Ti": 2.35, "Si": 3.32, "O": -1.44}, "charges_of_unlike_sites_e": {"Ti1": 2.44, "Ti2": 2.35, "Ti3": 2.31, "O1": -1.5, "O2": -1.21, "O3": -1.7, "O4": -1.62, "O5": -1.2, "O6": -1.52, "O7": -1.53, "O8": -1.26}, "mean_basin_volumes_Å3": {"Sr": 16.2, "Ti": 6.9, "Si": 2.8, "O": 14.3}}, "structure": {"cell": {"a": 13.962, "b": 5.631, "c": 11.887, "beta": 114.35}, "sites": [["Sr", "4i", 0.265, 0, 0.233], ["Sr", "4i", 0.4538, 0, 0.7604], ["Ti", "2a", 0, 0, 0], ["Ti", "4h", 0, 0.2574, 0.5], ["Ti", "4i", 0.2265, 0, 0.4995], ["Si", "4i", 0.0943, 0, 0.7701], ["Si", "4i", 0.3427, 0, 0.9534], ["O", "4i", 0.0302, 0, 0.8563], ["O", "4i", 0.0951, 0, 0.5004], ["O", "4i", 0.2215, 0, 0.8449], ["O", "4i", 0.3534, 0, 0.0905], ["O", "4i", 0.4075, 0, 0.5006], ["O", "8j", 0.0635, 0.2348, 0.6819], ["O", "8j", 0.1055, 0.2604, 0.0814], ["O", "8j", 0.2083, 0.2499, 0.3819]], "relaxed_in": "r²SCAN", "starting_structure": "a measured one from the Crystallography Open Database"}, "ground_state": {"method": "r²SCAN", "program": "our DFT code", "energy_above_hull_meV_per_atom": 0, "magnetic_order": "none"}, "run_times": {"this_property": ["Our DFT code, r²SCAN single point with Bader charges (35 atoms, 98 k-points): 22 s on 16 vCPUs (AMD EPYC)."]}}